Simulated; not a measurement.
{"formula": "CoO", "space_group": "R-3m", "property": "the elastic constants, and the bulk, shear and Young's moduli", "method": {"name": "small strains, starting from the crystal as relaxed in revPBE", "program": "our DFT code", "run_in": "revPBE", "as_run": ["Our DFT code strained the relaxed crystal, in revPBE."], "by_quantity": ["bulk modulus: revPBE, Hill's mean", "elastic constant C₁₁, elastic constant C₁₂, elastic constant C₁₃, elastic constant C₃₃, elastic constant C₄₄, elastic constant C₆₆: revPBE; in the listed cell's axes, as a mean over any domains of the calculated R-3m structure"], "in_general": "The cell is strained slightly along each independent direction, its atoms are relaxed, and the elastic constants are read from the stresses, in the ground state's own method and magnetic order. The moduli are Hill's means for a dense polycrystal at 0 K. They say how a perfect crystal gives at first, and nothing of when it yields or breaks. Our DFT code, VASP or ABINIT gives the forces and stresses, and our own scripts fit the constants to them. Outside our DFT code they also relax the atoms, and they correct VASP's stress for its cutoff.", "caveats": ["The ground state's runs didn't search the filling of the open d or f shell, so a state of lower energy, perhaps with a gap, may have been missed."]}, "notes": ["Our DFT code strained the relaxed crystal, in revPBE."], "structure": {"cell": {"a": 2.858, "c": 8.031}, "sites": [["Co", "3a", 0, 0, 0], ["O", "3b", 0, 0, 0.5]], "relaxed_in": "revPBE", "starting_structure": "a measured one from the Crystallography Open Database"}, "values": {"bulk_modulus_in_GPa": 176, "shear_modulus_in_GPa": 67, "Young's_modulus_in_GPa": 178}, "notes_on_the_results": {"notes": ["Elastic constants in GPa (atoms relaxed under strains of about 2%, x along a and y in the plane of a and b): C₁₁ = 229, C₁₂ = 108, C₁₃ = 159, C₃₃ = 345, C₄₄ = 78.6, C₁₄ = −12.1.", "A polycrystal, by Hill's mean: bulk modulus 176 GPa, shear modulus 66.7 GPa, Young's modulus 178 GPa, Poisson's ratio 0.33."]}, "run_times": {"this_calculation": ["Our DFT code, revPBE relaxation in a fixed cell for the elastic constants, 5 runs (4 atoms, 26×26×26 k-mesh, spin-polarised, 1 step): 32 s to 3.3 min each on 16 vCPUs, summing to 8.2 min."]}}